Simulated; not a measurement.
{"formula": "Mn3(PO4)2", "space_group": "P2_1/c", "property": "surface energy and band edges", "of": {"face": "(0 1 1)", "termination": "half a plane of O, with Mn at 0.19 Å, half a plane of O at 0.71 Å and P at 1.10 Å beneath it as cut"}, "method": {"name": "r²SCAN+U (U = 1.7 eV on Mn) on a slab, with HSE06 for the band edges that are marked so", "program": "dft", "known_error": "Magnets with a gap are untested, and on ten faces of other crystals ionisation energies were on average 0.8 eV too low in r²SCAN and 0.4 eV off in HSE06, and up to 1.7 and 1.1 too low. No slab in those tests had a U."}, "notes": ["The slab was started in the crystal's magnetic order, and no other was tried at the face.", "The moments are sizes, for each element's outermost atoms, however deep those lie. Each is within a sphere whose radius is about 0.4 of its atom's shortest bond, so a change in that bond at the face changes the value by that alone.", "The cut isn't flat, but goes round some atoms.", "The cut breaks 13.6 Mn–O (2.12 to 2.33 Å) bonds per nm², for the two new faces together.", "With a U, the d or f electrons at a face may have several states, and no other was sought.", "The slab is bare and stoichiometric. A learned potential (PET-OMat) chose its cut and starting positions, from which r²SCAN+U relaxed it, with its middle held. A reconstruction may have been missed.", "The remaining notes are on the crystal's structure and ground state.", "In our tests on oxides of divalent Mn or Ni, the gap in r²SCAN with a U was mostly too narrow, by up to 1.8 eV.", "r²SCAN+U can choose the wrong magnetic order, or give one to a crystal that really has none."], "caution": "The crystal's structure or ground state is in some doubt; see the notes after the results.", "values": {"surface_energy_J_per_m2": 0.55, "ionisation_energy_eV": 6.39, "electron_affinity_eV": 2.85, "ionisation_energy_hse06_eV": 7.09, "electron_affinity_hse06_eV": 2.47, "gap_at_face_eV": 3.54, "tensile_surface_stress_averaged_over_directions_N_per_m": 0.5, "outer_atoms_move_out_from_slab_middle_A": {"O": 0.15}, "moment_within_spheres_of_topmost_atoms_μB": {"Mn": 4.01}, "their_moment_within_spheres_in_the_crystal_μB": {"Mn": 4.2}}, "structure": {"cell": {"a": 5.254, "b": 6.685, "c": 9.979, "beta": 116.33}, "sites": [["Mn", "2a", 0, 0, 0], ["Mn", "4e", 0.2848, 0.1574, 0.3732], ["P", "4e", 0.3438, 0.6665, 0.3067], ["O", "4e", 0.1319, 0.7089, 0.1434], ["O", "4e", 0.2371, 0.0151, 0.8626], ["O", "4e", 0.3573, 0.1281, 0.1829], ["O", "4e", 0.3679, 0.6562, 0.9108]], "relaxed_in": "r²SCAN+U (U = 1.7 eV on Mn)", "starting_structure": "a measured one from the Crystallography Open Database", "slab": {"atoms": 78, "thickness_A": 16.1, "surface_cell": {"a": 5.25, "b": 11.2, "gamma": 94.2}}}, "ground_state": {"method": "r²SCAN+U", "program": "dft", "energy_above_hull_meV_per_atom": 0, "magnetic_order": "ferrimagnetic", "kind_of_order_is_decided_in_this_method": false}, "notes_on_the_results": {"notes": ["The remaining notes are on the crystal's structure and ground state.", "The magnetic order is undecided, since the lowest states are too close to rank with confidence.", "The gap depends on the order: in r²SCAN+U and on the same k-points, another state, with opposed spins and no net moment, has a gap that is 0.24 eV wider."]}, "run_times": {"this_property": ["The learned potential PET-OMat, first guess at the structure, which DFT may not use (26 atoms): 17 s on 4 vCPUs (AMD EPYC).", "The learned potential PET-OMat, screening and relaxations of candidate slabs, 5 runs: from 8 s (at most 96 atoms) to 7.5 min (at most 96 atoms, 11 faces) on 16 vCPUs (AMD EPYC), summing to 20 min.", "r²SCAN+U relaxation in a fixed cell, 6 runs (spin-polarised, cell with vacuum): from 61 s (52 atoms, 8 k-points, 5 steps) to 5.4 min (208 atoms, 3 k-points, 7 steps) on 16 vCPUs (AMD EPYC), summing to 17 min.", "r²SCAN+U single point, 12 runs (spin-polarised): from 13 s (26 atoms, 36 k-points) to 4.2 min (208 atoms, 6 k-points, cell with vacuum) on 16 vCPUs (AMD EPYC), summing to 14 min.", "r²SCAN+U single point with band energies, 4 runs (spin-polarised): from 9 s (26 atoms, 30 k-points, bands at 1 k-point) to 11 min (208 atoms, 6 k-points, bands at 10 k-points, cell with vacuum) on 16 vCPUs (AMD EPYC), summing to 18 min.", "r²SCAN+U single point with band energies (26 atoms, 24 k-points, bands at 1 k-point, spin-polarised): 28 s on 4 vCPUs (AMD EPYC).", "HSE06 single point with band energies (26 atoms, 24 k-points, bands at 1 k-point, spin-polarised): 55 s on 16 vCPUs (AMD EPYC).", "HSE06 single point (52 atoms, 6 k-points, spin-polarised, cell with vacuum): 51 min on 16 vCPUs (AMD EPYC).", "HSE06 single point, 2 runs (spin-polarised, cell with vacuum): 57 min (78 atoms, 4 k-points) and 70 min (130 atoms, 2 k-points) on 32 vCPUs (AMD EPYC).", "Together these used 100 vCPU-hours.", "These runs were for 3 cuts of its faces together."]}}